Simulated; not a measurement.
{"property": "hyperfine couplings of a paramagnetic defect, as ESR and ENDOR would see them", "host": "3C-SiC", "formula": "SiC", "defect": "a vacancy of Si", "symbol": "v_Si", "charge": 1, "spin_S": "1/2", "method": "Every coupling is calculated by DFT, and not measured, in the plane-wave PAW program VASP 6.6.1 (a patched build), with the tensors as in Szász, Hornos, Marsman and Gali (Phys. Rev. B 88, 075202). Each is under its method's name: the screened hybrid HSE06; DD-PBE0, an unscreened hybrid with a share of 1/ε∞ = 0.153 of exact exchange (with ε∞ from r²SCAN in our DFT code); the meta-GGA r²SCAN; or the GGA PBEsol. With less exact exchange a trapped carrier tends to spread further. The cell has 216 sites, on r²SCAN's lattice from our DFT code, with the Γ point alone, a cutoff of 400 eV and the PAW files C and Si_GW. The starting structure and the spin came from an earlier search over sites, shapes and spins, in r²SCAN and HSE06 in our DFT code. HSE06 relaxed it at that spin, aiming at forces under 0.05 eV/Å. Each method was then made self-consistent at that one structure and spin, from HSE06's orbitals. The contact term includes VASP's perturbative term for the core's polarisation at C, which VASP finds with a GGA's potential in every method. It leaves out the frozen core's polarisation at Si. The calculation is scalar-relativistic, with no spin–orbit coupling, and so has no g shift and no orbital term. It has no vibrations either. Nuclear spins, moments and abundances are from EasySpin's table, after Stone (IAEA INDC(NDS)-0658 and 0650).", "lab_check": "For nuclei other than transition-metal guests' own, the method passed its check against 73 measured couplings of 45 centres: HSE06's median error in a coupling's size was 7%, with 65 within 30%. DD-PBE0's was 7%, r²SCAN's 10% and PBEsol's 19%. HSE06's median error in 16 measured quadrupole couplings' sizes was 8%, and 58 of 71 centres had the point group of their source's model. Signs weren't checked, and many of the measured values were read from abstracts or from others' tables. Another 8 measured centres have no finished calculation.", "known_error": "In tests in HSE06 on a few centres, the largest coupling of the atom with the most spin changed by up to 7% in a cell twice as large (5 centres, in SiC, AlN, Si₃N₄ and HfO₂), by up to 3% with a higher cutoff and finer grids (9 centres), and by under 1% when relaxed further (10). In the first two of those tests, weaker couplings changed by up to 11% and 6%. All of those were at the Γ point. For five more centres in smaller cells of InGaZnO₄, In₂O₃ and ZnO, three of them at a mean-value point, the higher cutoff and finer grids changed none by over 4%. In narrower gaps the spin reaches further, and the errors are larger: for Se⁺ in Si, in PBEsol, 512 sites on a mesh changed the nearest Si's coupling by about 20%, and a weaker one by over a factor of two. Each PAW file was tested on a few small radicals or free ions, against all-electron X2C in PySCF in the same functional, with the coupling's operator by our own code. Each isotope below has VASP's error in a for the worst test with s-like spin, and for the worst with pure p or d spin, whose a comes from polarisation alone, where there was such a test. Those errors are percentages of the all-electron HSE06 value, and a positive one lies on the side away from zero. With p or d spin, much of r²SCAN's and PBEsol's difference from HSE06 in a is this error in the core's treatment, so b and the atoms' spins compare the functionals more fairly. The field gradients weren't tested in that way. Quadrupole couplings of B, Zn, Ga, Ge and In may be somewhat off. Searching 61 defects again, with three times the random moves, found a lower state at 7 of their 183 stable charges (4%).", "definitions": "Couplings are for H = S·A·I, with the state's whole spin S, and include the sign of the isotope's magnetic moment. The isotropic part a is the contact term. The axial part b is half of the dipolar principal value of largest size, so an axial tensor has a + 2b along its axis and a − b across it. At g = 2, 28.0 MHz splits a line by 1 mT. Vzz is the electric field gradient's principal value of largest size, and η is |Vxx − Vyy|/|Vzz|. In the methods other than HSE06, b and Vzz are from the principal values whose axes lie nearest to HSE06's. An atom's spin is the net spin, in electrons, of all the space that is nearer to it than to any other atom, so a vacancy's is shared among its neighbours. The parts by angular momentum are those within its PAW sphere, which misses much of a diffuse orbital and can take in some of a neighbour's. Places are in Å from the defect's middle. They and the axes are in the Cartesian frame of the primitive cell below. A small v is a vacancy.", "notes": ["The search met a lower state, at this charge or another, in which the host had rearranged further or another defect had formed. That state wasn't taken as a start.", "The search left doubts about this state, such as whether the rearranged host holds its carrier as much as the defect does, or whether it's the lowest.", "In HSE06 the opposed spins add to -0.77, with up to -0.36 on one atom. If that is a further unpaired electron, and not just polarisation, one determinant isn't a pure spin state, and these couplings lack the projection on to one, which can change them by a third or more.", "No mesh was run in this host to show the one k-point's error. In most centres in 4H-SiC a mesh moves some shell's coupling by over a tenth in PBEsol, so some here are probably as rough."], "structure_in_HSE06": {"in_words": "A 4-fold site of Si is empty.", "atoms_as_element_x_y_z_spin": ["C -1.19 1.21 -1.21 0.68", "C -1.19 -1.21 1.21 0.68", "C 1.23 -1.23 -1.23 -0.36", "C 1.23 1.23 1.23 -0.36"]}, "spin_on_all_atoms_by_element": {"HSE06": {"C": 0.96, "Si": 0.04}, "DD-PBE0": {"C": 0.95, "Si": 0.05}, "r²SCAN": {"C": 0.96, "Si": 0.04}, "PBEsol": {"C": 0.93, "Si": 0.07}}, "isotopes": {"¹³C": {"I": "1/2", "γ/2π_MHz/T": 10.708, "natural_abundance_percent": 1.07, "tests_on_radicals": {"with s-like spin": {"all_electron_a_in_HSE06_MHz": 288, "VASP's_error_percent": {"HSE06": 1, "r²SCAN": 9, "PBEsol": 5}}, "with pure p spin": {"all_electron_a_in_HSE06_MHz": 83.2, "VASP's_error_percent": {"HSE06": 5, "r²SCAN": 40, "PBEsol": 19}}, "VASP's_error_in_b_in_HSE06_percent": 3}}, "²⁹Si": {"I": "1/2", "γ/2π_MHz/T": -8.465, "natural_abundance_percent": 4.6832, "tests_on_radicals": {"with s-like spin": {"all_electron_a_in_HSE06_MHz": -416, "VASP's_error_percent": {"HSE06": 1, "r²SCAN": -5, "PBEsol": 2}}, "with pure p spin": {"all_electron_a_in_HSE06_MHz": -145, "VASP's_error_percent": {"HSE06": 3, "r²SCAN": -15, "PBEsol": 8}}, "VASP's_error_in_b_in_HSE06_percent": -1}}}, "about_the_shells": "No symmetry was imposed on the runs. The approximate point group has those of the crystal's operations that keep the nearby atoms within 0.07 Å (0.2 Å in a flexible network, if its bonds match), and the main spins and their couplings within 15%, in HSE06 or on a mesh if one was run. Spins and tensors are averaged over it, since the supercell and its k-point often have less symmetry than the defect. Where they split like nuclei by more than that, the group found is too low. A shell is the nuclei of one element that lie about as far from the defect's middle and whose principal values match within about 5% of the largest, by symmetry or by chance. Its values are their mean, and its place, neighbours and axis are those of one of them. Only the defect's own atoms, those with the most spin and the most strongly coupled are given, and none that lies nearly as close to the defect's image in the next cell. The values are for one frozen structure, whose spin can be gathered on fewer atoms than ESR finds. A real centre that hops or tunnels between like distortions shows their average, and one on another of the host's sites may differ.", "approximate_point_group": "C2v", "shells": [{"nucleus": "¹³C", "count": 2, "role": "the one with the most spin in HSE06", "place_Å": "-1.19 -1.21 1.21", "neighbours": "3 Si at 1.84 to 1.85 Å", "spin_on_each_atom": {"HSE06": 0.678, "DD-PBE0": 0.634, "r²SCAN": 0.68, "PBEsol": 0.473}, "spin_in_its_sphere_in_HSE06": {"s": 0.025, "p": 0.326}, "isotropic_a_MHz": {"DD-PBE0": 89.7, "r²SCAN": 149}, "core's_part_of_a_in_HSE06_MHz": -65.8, "axial_b_MHz": {"HSE06": 56.6, "DD-PBE0": 53.7, "r²SCAN": 57.8, "PBEsol": 40.7}, "principal_values_in_HSE06_MHz": [211, 41.9, 40.6], "axis_of_b_in_HSE06": "0.56 0.58 -0.58"}, {"nucleus": "¹³C", "count": 2, "place_Å": "1.23 1.23 1.23", "from_the_nearest_atom_with_the_most_spin_Å": 3.44, "neighbours": "3 Si at 1.86 to 1.87 Å", "spin_on_each_atom": {"HSE06": -0.36, "DD-PBE0": -0.307, "r²SCAN": -0.464, "PBEsol": -0.106}, "spin_in_its_sphere_in_HSE06": {"s": -0.011, "p": -0.168}, "isotropic_a_MHz": {"DD-PBE0": -32.3, "r²SCAN": -97.2}, "core's_part_of_a_in_HSE06_MHz": 33.9, "axial_b_MHz": {"HSE06": -30.6, "DD-PBE0": -26.7, "r²SCAN": -41.3, "PBEsol": -9.48}, "principal_values_in_HSE06_MHz": [-100, -8.37, -8.13], "axis_of_b_in_HSE06": "0.67 0.53 0.53"}, {"nucleus": "²⁹Si", "count": 6, "place_Å": "-2.19 -2.19 -0.01", "from_the_nearest_atom_with_the_most_spin_Å": 1.85, "neighbours": "4 C at 1.85 to 1.90 Å", "spin_on_each_atom": {"HSE06": 0.009, "DD-PBE0": 0.009, "r²SCAN": 0.006, "PBEsol": 0.009}, "spin_in_its_sphere_in_HSE06": {"s": -0.003, "p": -0.007, "d": 0.01}, "isotropic_a_MHz": {"DD-PBE0": 25.3, "r²SCAN": 29.8}, "axial_b_MHz": {"HSE06": 0.89, "DD-PBE0": 0.75, "r²SCAN": 0.9, "PBEsol": 0.35}, "principal_values_in_HSE06_MHz": [30.6, 28.4, 27.6], "axis_of_b_in_HSE06": "0.80 0.45 -0.40"}, {"nucleus": "¹³C", "count": 2, "place_Å": "-1.09 -3.28 3.28", "from_the_nearest_atom_with_the_most_spin_Å": 2.93, "neighbours": "4 Si at 1.88 to 1.89 Å", "spin_on_each_atom": {"HSE06": 0.039, "DD-PBE0": 0.039, "r²SCAN": 0.042, "PBEsol": 0.037}, "spin_in_its_sphere_in_HSE06": {"s": 0.003, "p": 0.022}, "isotropic_a_MHz": {"DD-PBE0": 15.0, "r²SCAN": 19.3}, "core's_part_of_a_in_HSE06_MHz": -4.23, "axial_b_MHz": {"HSE06": 4.21, "DD-PBE0": 4.25, "r²SCAN": 4.44, "PBEsol": 4.02}, "principal_values_in_HSE06_MHz": [24.8, 12.2, 12.1], "axis_of_b_in_HSE06": "0.27 0.68 -0.68"}, {"nucleus": "¹³C", "count": 4, "place_Å": "-3.28 -1.09 3.28", "from_the_nearest_atom_with_the_most_spin_Å": 2.94, "neighbours": "4 Si at 1.89 to 1.90 Å", "spin_on_each_atom": {"HSE06": 0.036, "DD-PBE0": 0.035, "r²SCAN": 0.041, "PBEsol": 0.029}, "spin_in_its_sphere_in_HSE06": {"s": 0.003, "p": 0.02}, "isotropic_a_MHz": {"DD-PBE0": 13.9, "r²SCAN": 18.0}, "core's_part_of_a_in_HSE06_MHz": -3.94, "axial_b_MHz": {"HSE06": 3.89, "DD-PBE0": 3.8, "r²SCAN": 4.14, "PBEsol": 3.07}, "principal_values_in_HSE06_MHz": [23.1, 11.7, 11.2], "axis_of_b_in_HSE06": "-0.67 -0.27 0.69"}, {"nucleus": "²⁹Si", "count": 4, "place_Å": "2.19 -2.20 0.04", "from_the_nearest_atom_with_the_most_spin_Å": 3.72, "neighbours": "4 C at 1.86 to 1.90 Å", "spin_on_each_atom": {"HSE06": -0.005, "DD-PBE0": -0.004, "r²SCAN": -0.002, "PBEsol": -0.002}, "spin_in_its_sphere_in_HSE06": {"s": 0.001, "p": 0.004, "d": -0.005}, "isotropic_a_MHz": {"DD-PBE0": -10.7, "r²SCAN": -16.3}, "axial_b_MHz": {"HSE06": -0.66, "DD-PBE0": -0.51, "r²SCAN": -0.73, "PBEsol": -0.17}, "principal_values_in_HSE06_MHz": [-13.7, -11.9, -11.6], "axis_of_b_in_HSE06": "0.72 -0.48 -0.50"}, {"nucleus": "²⁹Si", "count": 2, "place_Å": "-0.04 2.19 2.19", "from_the_nearest_atom_with_the_most_spin_Å": 3.72, "neighbours": "4 C at 1.87 to 1.90 Å", "spin_on_each_atom": {"HSE06": -0.002, "DD-PBE0": -0.002, "r²SCAN": -0.001, "PBEsol": -0.002}, "spin_in_its_sphere_in_HSE06": {"s": 0.001, "p": 0.006, "d": -0.004}, "isotropic_a_MHz": {"DD-PBE0": -9.2, "r²SCAN": -15.0}, "axial_b_MHz": {"HSE06": -1.23, "DD-PBE0": -1.01, "r²SCAN": -1.3, "PBEsol": -0.41}, "principal_values_in_HSE06_MHz": [-13.0, -9.41, -9.27], "axis_of_b_in_HSE06": "0.15 0.70 0.70"}, {"nucleus": "¹³C", "count": 4, "place_Å": "3.27 -3.27 -1.09", "from_the_nearest_atom_with_the_most_spin_Å": 5.43, "neighbours": "4 Si at 1.89 to 1.90 Å", "spin_on_each_atom": {"HSE06": -0.012, "DD-PBE0": -0.013, "r²SCAN": -0.013, "PBEsol": -0.009}, "spin_in_its_sphere_in_HSE06": {"s": -0.001, "p": -0.006}, "isotropic_a_MHz": {"DD-PBE0": -7.42, "r²SCAN": -11.8}, "core's_part_of_a_in_HSE06_MHz": 1.04, "axial_b_MHz": {"HSE06": -1.48, "DD-PBE0": -1.52, "r²SCAN": -2.05, "PBEsol": -0.93}, "principal_values_in_HSE06_MHz": [-12.0, -7.83, -7.32], "axis_of_b_in_HSE06": "0.76 -0.65 0.00"}], "agreement_between_methods": {"about": "Each is against HSE06. The overlap is 1 − Σ|s − s′|/Σ(|s| + |s′|) over all atoms, and is 1 where their spins are the same. The counts and the mean are over the shells above that have a principal value of 5 MHz or more in HSE06, and the mean is of the changes' sizes, in the principal value whose axis lies nearest to that of HSE06's largest.", "DD-PBE0": {"overlap_of_the_atoms'_spins": 0.95, "shells_with_the_same_sign_of_a": "8 of 8", "same_strongest_shell": true, "mean_change_in_the_largest_principal_value_percent": 11}, "r²SCAN": {"overlap_of_the_atoms'_spins": 0.92, "shells_with_the_same_sign_of_a": "8 of 8", "same_strongest_shell": true, "mean_change_in_the_largest_principal_value_percent": 29}, "PBEsol": {"overlap_of_the_atoms'_spins": 0.73, "shells_with_the_same_sign_of_a": "8 of 8", "same_strongest_shell": true, "mean_change_in_the_largest_principal_value_percent": 49}}, "host_crystal": {"space_group": "F-43m", "primitive_cell_Å": ["2.1783 -2.1783 0.0000", "-2.1783 0.0000 -2.1783", "2.1783 2.1783 0.0000"], "supercell_matrix": [[-3, 0, 3], [-3, 0, -3], [-3, -6, -3]], "nearest_image_Å": 13.1}, "run_times": ["a rough start in PBEsol or PBEsol+U, an HSE06 relaxation, and the couplings in HSE06 and then in the three other methods, in VASP (215 atoms): 5,087 s on 16 vCPUs (Intel Xeon)."]}